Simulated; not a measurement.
{"material": "amorphous SiO₂/largely crystalline HfO₂ with an oxide layer of 50% B and 50% P", "family": "dipole layers between amorphous silica and largely crystalline hafnia", "design": {"dopant": "P", "codopant": "B", "share": 50}, "added_cations_1e14_per_cm2": {"B": 3.63, "P": 3.63}, "method": "Learned potentials made this structure. NEP89 quenched the two films, and PET-MAD relaxed them, and then, with every mass set to 25 u, melted the middle of the stack at 5000 K, held it at 3200 K for 4.5 ps, cooled it to 1400 K in 9 ps and then to 100 K, and relaxed it. r²SCAN at 500 eV (PAW, Γ point, dipole correction) then relaxed it for up to 12 steps, towards 0.12 eV/Å. Atoms tagged 0 stayed where the potentials put them, and those tagged 2 moved as one body. The undoped stacks' and crystalline oxides' values were calculated beforehand in the DFT code, with the same PAW files. A threshold shift is the vacuum step of a blank, which is the same stack with a layer of HfO₂, less this stack's. In trials with P alone, no chain of bonds joined the silica to the hafnia in 3 of 16 cells. The shift of such a cell is that of two separate faces with the oxide between them, and not of a bonded gate stack.", "check_against_measurements": "This method missed its check: for six elements, differences between mean shifts were 0.32 V off, where 0.25 was allowed and predicting no change gives 0.44. That supports a large change's direction, and not its size. The other quantities are unchecked. No measured shift was compared for B. No measured shift was compared for P.", "limits": "There is no silicon channel, gate metal or fixed charge, and the layer was put at the interface by hand. The potentials have no explicit long-range electrostatics. PET-MAD's energies favour large dipoles more than r²SCAN's do, so it probably exaggerates differences between layers. The slab's free faces can set its gap. The melt's height is fixed by an assumed volume for each oxide, which the added thickness mostly repeats.", "note": "This is one small glass. Its step scatters from glass to glass by 0.6 to 1.2 V, depending on the layer, so only the mean of many is a prediction. A state's shares are as the DFT code divides it among the atoms, and another division would give other shares.", "zero_of_the_shifts": "The blank only adds HfO₂ to HfO₂, which should shift nothing, yet its vacuum step lies 0.26 ± 0.05 V from that of the stack with no layer, for an unknown cause. So the zero of these shifts is unsure by about that much, and those from the blank were mostly more negative than the measured ones.", "threshold_shift_of_all_cells_V": {"mean": -0.343, "standard_error": 0.113, "cells": 126, "mean_from_the_stack_with_no_layer": -0.078}, "r2SCAN": {"vacuum_step_hafnia_less_silica_eV": -1.093, "slab_gap_eV": 4.403, "highest_filled_state_shares": {"O": 0.95, "Si": 0.0, "Hf": 0.04, "B": 0.0, "P": 0.0}, "lowest_empty_state_shares": {"O": 0.38, "Si": 0.0, "Hf": 0.62, "B": 0.0, "P": 0.0}, "threshold_shift_V": -0.603, "largest_force_left_eV_per_angstrom": 0.069, "dopants": {"B": {"effective_coordination_number": 2.95, "oxygen_bond_angstrom": 1.364, "share_of_its_oxygens_on_Si": 0.0, "share_of_its_oxygens_on_Hf": 0.67}, "P": {"effective_coordination_number": 3.94, "oxygen_bond_angstrom": 1.536, "share_of_its_oxygens_on_Si": 0.12, "share_of_its_oxygens_on_Hf": 0.88}}, "Si_O_Si_bridges": 46, "oxygens_on_one_Si": 4, "O_O_bonds": 0}, "structure_from_the_learned_potentials": {"cell_angstrom": [10.5, 10.5, 30.0], "elements": "O O O O O Si Si O O O O O O O Si O O Si O O O Si Si Si Si O O Si O O O Si O Si O O O O O O O Si O O O Si O Si O O Si Si O O Si O Si O O Si Si O O O Si O Si O O Si O Si O O O O Hf Hf O Hf Hf O O O O O O O O Hf O O Hf Hf O Hf O Hf Hf O O O Hf O Hf Hf O Hf O Hf O O O O Hf O Hf Hf O Hf O Hf O Hf O O O O O O O O O O O O O O O Hf Hf Hf O O B O O O P O O P O O O O O B P B O O O B P O O O", "tags": "000100001100000111100001011101001111100100100110101111101101001110011110211212212211111222212122211111211222112122121222111211122212112221212112111111111111111111111111", "positions_angstrom": [[8.595, 2.858, 5.459], [7.49, 2.323, 7.769], [4.572, 2.184, 8.053], [4.5, 6.478, 12.221], [8.938, 7.068, 8.71], [7.246, 3.088, 6.36], [4.482, 1.883, 6.464], [7.182, 4.684, 6.642], [8.168, 3.058, 11.989], [4.714, 0.204, 9.703], [0.291, 10.341, 8.123], [3.583, 8.041, 6.007], [9.866, 8.601, 6.417], [5.073, 6.066, 6.571], [10.054, 2.414, 6.061], [10.261, 4.61, 11.742], [1.865, 6.302, 12.053], [4.838, 1.806, 9.657], [3.825, 2.274, 10.928], [5.875, 2.416, 5.78], [7.478, 7.368, 6.609], [3.532, 6.531, 6.611], [8.811, 2.454, 8.691], [4.445, 8.075, 11.995], [6.568, 6.095, 7.145], [8.987, 3.742, 9.586], [2.326, 10.036, 10.718], [4.074, 2.919, 12.431], [2.935, 6.519, 8.132], [3.383, 5.041, 10.24], [10.207, 0.818, 5.723], [3.209, 9.513, 6.594], [3.174, 4.212, 12.676], [9.863, 8.727, 11.825], [0.622, 9.163, 12.692], [2.128, 0.526, 13.25], [8.979, 1.137, 9.614], [2.65, 5.409, 5.797], [6.499, 6.269, 8.766], [6.3, 2.247, 10.228], [4.184, 0.282, 6.219], [2.167, 3.931, 6.338], [0.933, 5.784, 9.706], [8.343, 9.506, 8.236], [10.048, 2.59, 7.671], [7.708, 6.662, 9.769], [5.632, 3.287, 12.52], [9.527, 10.202, 9.133], [7.909, 5.507, 10.873], [0.786, 3.398, 5.635], [3.265, 5.533, 11.791], [2.061, 9.709, 12.29], [10.009, 9.404, 10.397], [4.213, 8.281, 10.405], [0.5, 5.964, 11.262], [2.064, 4.099, 7.972], [3.56, 9.59, 9.714], [3.18, 8.675, 12.78], [1.741, 9.798, 5.999], [8.828, 4.212, 11.107], [8.673, 8.107, 7.441], [3.147, 9.31, 8.197], [9.953, 7.143, 11.549], [7.311, 7.0, 13.494], [7.242, 8.111, 12.371], [3.262, 2.797, 5.933], [2.335, 5.307, 9.043], [7.238, 7.859, 10.754], [5.763, 8.844, 12.575], [6.749, 2.324, 11.822], [8.502, 9.126, 12.574], [0.245, 10.005, 6.533], [3.996, 2.736, 24.475], [7.043, 9.199, 15.15], [5.148, 7.244, 16.075], [1.554, 2.735, 24.535], [9.233, 0.29, 19.581], [2.704, 4.485, 24.11], [9.204, 7.984, 22.521], [2.26, 10.339, 17.659], [0.115, 6.234, 23.011], [9.245, 9.74, 24.471], [5.08, 6.307, 20.887], [10.43, 6.128, 20.794], [2.805, 2.626, 20.694], [3.01, 1.542, 18.44], [2.372, 0.944, 15.75], [9.244, 2.739, 24.473], [6.803, 2.737, 24.528], [2.703, 0.984, 24.108], [6.484, 0.987, 22.71], [7.871, 6.198, 20.267], [7.95, 4.486, 24.102], [3.377, 4.702, 20.447], [1.554, 9.733, 24.534], [0.117, 2.736, 23.005], [9.206, 0.993, 22.517], [1.282, 2.444, 19.334], [4.084, 1.014, 20.158], [3.844, 9.17, 17.014], [8.345, 1.826, 16.563], [0.757, 0.516, 18.89], [2.703, 7.983, 24.111], [3.742, 2.149, 13.864], [1.256, 6.273, 18.516], [5.365, 6.237, 23.001], [6.479, 4.487, 22.711], [7.95, 7.986, 24.103], [7.579, 5.213, 15.247], [6.172, 0.135, 14.293], [3.956, 0.987, 22.523], [0.811, 9.046, 16.803], [6.803, 6.237, 24.526], [3.996, 9.739, 24.48], [9.118, 7.893, 20.472], [3.955, 7.991, 22.524], [4.028, 8.139, 20.404], [7.953, 0.987, 24.1], [1.232, 0.986, 22.719], [0.119, 9.734, 23.004], [10.282, 9.594, 20.863], [9.214, 4.547, 20.338], [1.836, 4.401, 19.058], [5.366, 2.736, 23.002], [6.787, 3.571, 16.825], [9.86, 5.021, 18.462], [10.473, 2.957, 20.827], [1.23, 4.487, 22.723], [1.556, 6.234, 24.541], [3.999, 6.237, 24.477], [7.939, 9.253, 19.839], [6.804, 9.737, 24.529], [3.027, 9.665, 19.498], [2.601, 6.64, 20.116], [9.201, 4.492, 22.518], [3.952, 4.491, 22.521], [9.245, 6.236, 24.482], [7.798, 1.596, 20.298], [1.232, 7.981, 22.722], [7.23, 7.227, 15.501], [5.365, 9.738, 23.005], [6.183, 5.73, 19.196], [7.202, 3.814, 19.581], [6.481, 7.988, 22.712], [9.295, 2.58, 17.198], [5.476, 2.601, 20.917], [9.087, 7.797, 16.317], [4.205, 10.329, 14.5], [9.894, 8.671, 17.264], [5.094, 9.809, 20.898], [5.736, 1.59, 18.851], [6.596, 2.381, 19.837], [9.144, 9.914, 17.697], [7.006, 5.89, 17.364], [6.736, 0.908, 12.547], [2.931, 6.896, 17.4], [9.847, 3.633, 16.499], [7.151, 4.822, 16.438], [3.09, 0.856, 14.433], [10.278, 4.754, 17.136], [9.685, 2.316, 18.465], [6.292, 1.685, 15.449], [0.717, 5.598, 16.696], [7.126, 2.363, 16.245], [4.219, 7.699, 17.186], [10.199, 7.782, 18.585], [5.027, 7.547, 18.58], [4.655, 4.514, 19.04]]}, "structure_after_r2SCAN": {"cell_angstrom": [10.5, 10.5, 30.0], "elements": "O O O O O Si Si O O O O O O O Si O O Si O O O Si Si Si Si O O Si O O O Si O Si O O O O O O O Si O O O Si O Si O O Si Si O O Si O Si O O Si Si O O O Si O Si O O Si O Si O O O O Hf Hf O Hf Hf O O O O O O O O Hf O O Hf Hf O Hf O Hf Hf O O O Hf O Hf Hf O Hf O Hf O O O O Hf O Hf Hf O Hf O Hf O Hf O O O O O O O O O O O O O O O Hf Hf Hf O O B O O O P O O P O O O O O B P B O O O B P O O O", "tags": "000100001100000111100001011101001111100100100110101111101101001110011110211212212211111222212122211111211222112122121222111211122212112221212112111111111111111111111111", "positions_angstrom": [[8.595, 2.858, 5.459], [7.49, 2.323, 7.769], [4.572, 2.184, 8.053], [4.582, 6.408, 12.17], [8.938, 7.068, 8.71], [7.246, 3.088, 6.36], [4.482, 1.883, 6.464], [7.182, 4.684, 6.642], [8.259, 3.012, 11.949], [4.798, 0.178, 9.656], [0.291, 10.341, 8.123], [3.583, 8.041, 6.007], [9.866, 8.601, 6.417], [5.073, 6.066, 6.571], [10.054, 2.414, 6.061], [10.304, 4.616, 11.742], [1.937, 6.254, 12.071], [4.901, 1.783, 9.639], [3.922, 2.225, 10.938], [5.875, 2.416, 5.78], [7.478, 7.368, 6.609], [3.532, 6.531, 6.611], [8.811, 2.454, 8.691], [4.544, 8.007, 11.983], [6.568, 6.095, 7.145], [9.023, 3.748, 9.571], [2.432, 10.01, 10.729], [4.205, 2.889, 12.426], [2.935, 6.519, 8.132], [3.39, 4.999, 10.224], [10.207, 0.818, 5.723], [3.209, 9.513, 6.594], [3.271, 4.155, 12.666], [9.954, 8.763, 11.825], [0.702, 9.263, 12.679], [2.385, 0.468, 13.286], [8.982, 1.136, 9.613], [2.65, 5.409, 5.797], [6.499, 6.269, 8.766], [6.37, 2.234, 10.18], [4.184, 0.282, 6.219], [2.167, 3.931, 6.338], [0.954, 5.81, 9.723], [8.343, 9.506, 8.236], [10.048, 2.59, 7.671], [7.728, 6.638, 9.747], [5.758, 3.273, 12.474], [9.527, 10.202, 9.133], [7.952, 5.496, 10.854], [0.786, 3.398, 5.635], [3.322, 5.477, 11.783], [2.192, 9.684, 12.304], [10.05, 9.399, 10.378], [4.322, 8.269, 10.397], [0.557, 5.967, 11.292], [2.064, 4.099, 7.972], [3.642, 9.567, 9.702], [3.278, 8.604, 12.773], [1.741, 9.798, 5.999], [8.882, 4.209, 11.099], [8.673, 8.107, 7.441], [3.147, 9.31, 8.197], [10.054, 7.176, 11.596], [7.601, 6.846, 13.331], [7.371, 8.025, 12.313], [3.262, 2.797, 5.933], [2.335, 5.307, 9.043], [7.303, 7.865, 10.701], [5.887, 8.699, 12.612], [6.84, 2.281, 11.768], [8.559, 9.135, 12.541], [0.245, 10.005, 6.533], [4.866, 2.359, 24.22], [7.455, 8.992, 15.069], [5.795, 6.831, 15.858], [2.424, 2.358, 24.28], [10.08, -0.038, 19.414], [3.573, 4.108, 23.854], [10.074, 7.607, 22.266], [3.009, 9.963, 17.487], [0.985, 5.857, 22.756], [10.114, 9.362, 24.216], [5.921, 5.935, 20.629], [11.267, 5.762, 20.503], [3.656, 2.268, 20.454], [3.859, 1.145, 18.227], [2.766, 0.805, 15.764], [10.114, 2.362, 24.218], [7.672, 2.36, 24.273], [3.572, 0.607, 23.853], [7.353, 0.61, 22.455], [8.677, 5.82, 20.048], [8.819, 4.109, 23.847], [4.218, 4.34, 20.204], [2.424, 9.356, 24.279], [0.987, 2.359, 22.75], [10.076, 0.616, 22.262], [2.145, 2.104, 19.085], [4.933, 0.63, 19.922], [4.605, 8.835, 16.792], [8.926, 1.583, 16.508], [1.591, 0.156, 18.753], [3.573, 7.606, 23.856], [3.951, 2.136, 13.882], [1.986, 5.899, 18.358], [6.235, 5.86, 22.746], [7.349, 4.11, 22.456], [8.82, 7.608, 23.848], [8.37, 5.059, 14.976], [6.559, -0.056, 14.215], [4.826, 0.61, 22.268], [1.571, 8.713, 16.57], [7.673, 5.86, 24.271], [4.866, 9.362, 24.225], [9.906, 7.537, 20.223], [4.824, 7.614, 22.269], [4.826, 7.764, 20.171], [8.822, 0.61, 23.845], [2.101, 0.608, 22.464], [0.988, 9.357, 22.749], [11.137, 9.181, 20.613], [10.017, 4.168, 20.113], [2.667, 4.051, 18.815], [6.235, 2.359, 22.747], [7.468, 3.433, 16.532], [10.635, 4.644, 18.253], [11.32, 2.583, 20.572], [2.099, 4.11, 22.468], [2.426, 5.857, 24.286], [4.869, 5.86, 24.222], [8.761, 8.947, 19.655], [7.674, 9.36, 24.274], [3.817, 9.29, 19.314], [3.409, 6.261, 19.921], [10.07, 4.115, 22.263], [4.822, 4.113, 22.266], [10.114, 5.859, 24.227], [8.654, 1.311, 20.084], [2.101, 7.604, 22.467], [7.85, 7.047, 15.317], [6.235, 9.36, 22.75], [6.999, 5.374, 18.931], [8.02, 3.465, 19.272], [7.351, 7.61, 22.457], [10.003, 2.27, 16.998], [6.326, 2.255, 20.659], [9.783, 7.627, 16.017], [4.566, 10.306, 14.402], [10.64, 8.38, 17.017], [5.936, 9.426, 20.643], [6.599, 1.216, 18.602], [7.434, 2.035, 19.576], [9.958, 9.639, 17.517], [7.823, 5.704, 17.12], [6.825, 0.846, 12.45], [3.621, 6.609, 17.241], [10.508, 3.327, 16.264], [7.936, 4.65, 16.155], [3.412, 0.79, 14.41], [11.02, 4.412, 16.904], [10.557, 1.939, 18.187], [6.882, 1.465, 15.346], [1.469, 5.254, 16.495], [7.752, 2.16, 16.1], [4.928, 7.352, 16.982], [10.904, 7.42, 18.298], [5.783, 7.19, 18.341], [5.476, 4.158, 18.784]]}, "run_times": ["melt and quench of 2 cells with the learned potential PET-MAD, 64 runs (168 atoms): 2,124 to 6,098 s each on 4 vCPUs (AMD EPYC, Intel Xeon).", "r²SCAN relaxation, 128 runs (168 atoms): 118 to 1,279 s each on 16 vCPUs (AMD EPYC, Intel Xeon).", "HSE06 single point, 4 runs (168 atoms): 417 to 1,063 s each on 16 vCPUs (AMD EPYC, Intel Xeon)."]}